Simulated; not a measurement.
{"formula": "LaPS", "space_group": "Pnma", "property": "band gap", "method": {"name": "HSE06, without phonons or spin–orbit coupling", "program": "dft", "known_error": "In our tests HSE06 closed several narrow gaps, of up to 0.3 eV, and an optical one of 0.75 eV. A zero can also be false where the real crystal has a lower symmetry."}, "notes": ["The calculation keeps the crystal's symmetry, so it could miss a gap that needs orbitals or charges to order, or atoms to pair.", "The remaining notes are on the crystal's structure and ground state.", "A crystal with this formula and space group has been made, but this one began from another, predicted structure, and needn't have the same arrangement of atoms."], "caution": "The crystal's structure or ground state is in some doubt; see the notes after the results.", "values": {"band_gap_eV": 0.0}, "structure": {"cell": {"a": 17.561, "b": 3.849, "c": 4.075}, "sites": [["La", "4c", 0.1427, 0.25, 0.2129], ["P", "4c", 0.0042, 0.25, 0.67], ["S", "4c", 0.3143, 0.25, 0.2162]], "relaxed_in": "r²SCAN", "starting_structure": "a guess, made by putting other elements into another crystal's structure, and relaxing or resizing it with learned potentials"}, "ground_state": {"method": "r²SCAN", "program": "dft", "energy_above_hull_meV_per_atom": 62, "band_gap_eV": 0.0, "magnetic_order": "none"}, "notes_on_the_results": {"notes": ["The bands touch, cross or nearly do, so any gap is under 0.05 eV.", "The band edges aren't followed once the gap has closed, so how far the bands overlap or have crossed is unknown.", "The remaining notes are on the crystal's structure and ground state.", "The crystal lies 62 meV per atom above another structure of this formula, one from the Materials Project in space group Pnma too but with its atoms arranged differently.", "The ground state's bands, in r²SCAN, touch or overlap only slightly, and that functional can close a real gap."]}, "run_times": {"this_property": ["HSE06 single point with band energies, 3 runs (12 atoms, 50 k-points): from 22 s (bands at 14 k-points) to 27 s (bands at 15 k-points) on 16 vCPUs (AMD EPYC), summing to 74 s."]}}